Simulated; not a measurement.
{"formula": "YZrGa4", "space_group": "I-4m2", "property": "optical response and colour of a metal", "method": {"name": "r²SCAN", "program": "dft", "known_error": "In our tests on 21 metals, its reflectance near 633 nm missed the measured one by 4 percentage points in the median, but by 19 to 28 in copper, TiN and AuAl₂, and in an earlier test by 38 in VN."}, "notes": ["The spectrum is that of independent particles, without local fields or spin–orbit coupling. The free electrons' damping isn't calculated, but taken as 0.1 eV. The transitions between bands are smeared by 0.1 eV, and their lifetimes, which would smooth peaks and dips, are left out.", "A reflectance is a flat surface's at normal incidence, and the colour is that of its mirror reflection in daylight. They and ε are means over polarisations. The film is free-standing and has that mean ε, and the sunlight is AM1.5G. The sphere is far smaller than the wavelength, and a value for a range is a mean over photon energy.", "The lowest plasmon is taken as the first energy at which ε₁ rises through zero with an ε₂ under 2, or under 5 if that zero is sharp. The strongest peak of energy loss can lie far higher. Over 8 eV ε₁ often grazes zero, so the plasmon can be many eV wide, and another zero could have counted. Its energy hasn't been tested against measurement."], "values": {"unscreened_plasma_energy_of_free_electrons_eV": 3.64, "least_unscreened_plasma_energy_over_polarisations_eV": 2.84, "polarisation_of_plasmon_and_onset": "across c", "lowest_plasmon_eV": 14.77, "interband_onset_eV": null, "reflectance_percent": {"450 nm": 47, "550 nm": 48, "633 nm": 48, "650 nm": 48}, "permittivity_at_633_nm": {"ε1": 8.5, "ε2": 19}, "interband_ε2": {"0.5 eV": 74, "0.75 eV": 22, "1 eV": 14, "1.25 eV": 15, "1.5 eV": 19, "2 eV": 19, "3 eV": 16, "5 eV": 14}, "colour_CIELAB": {"L*": 75, "a*": 0, "b*": 2, "C*": 2}, "sunlight_absorbed_by_an_opaque_piece_percent": 49, "daylight_through_a_10_nm_film_percent": 24, "width_of_hyperbolic_range_eV": 0.0, "absorption_of_a_small_sphere_in_water_um2_per_um3": {"400 to 700 nm": 12, "700 to 1350 nm": 6.1}, "mean_interband_ε2_from_800_to_2500_nm": 23}, "structure": {"cell": {"a": 4.022, "c": 14.345}, "sites": [["Y", "2a", 0, 0, 0], ["Zr", "2c", 0, 0.5, 0.25], ["Ga", "4e", 0, 0, 0.4159], ["Ga", "4f", 0, 0.5, 0.6692]], "relaxed_in": "r²SCAN", "starting_structure": "a calculated one from the Alexandria database"}, "ground_state": {"method": "r²SCAN", "program": "dft", "energy_above_hull_meV_per_atom": 70, "magnetic_order": "none"}, "notes_on_the_results": {"notes": ["The free electrons' plasma energy is 3.64 eV (4.0 across c and 2.8 along c). The plasmon is given for light polarised across c, where the crystal conducts best. That polarisation's ε₁ first rises through zero at 1.01 eV, but with an ε₂ of 16 that is too damped to count as a plasmon. The lowest zero that is sharp, or has little loss, is the plasmon at 14.77 eV.", "Up to 8 eV, the mean ε₂ of the transitions between bands has local peaks of 77 at 0.4 eV and 21 at 1.6 eV. For light polarised across c, the ε₂ of the transitions between bands is already over 1 at 0.3 eV, the lowest energy that is looked at, so no onset is given. A clear window, in which it stays under 1 just above the plasmon, is looked for only where the plasmon lies under 5 eV.", "Between 0.5 and 5 eV, a small sphere of it in water absorbs with its most prominent peak at 1.03 eV, where its cross-section for each volume is 6.8 μm² per μm³ and ε is −0.10 + 14i for the polarisation that absorbs most. By 5 eV that cross-section has risen further, to 39. The sphere's plasmon needs ε₁ near −3.5 and a small ε₂.", "From 4.19 eV to 4.42 eV, ε₁ is negative for one polarisation and positive for another, and that is the widest of several such stretches. But to count as hyperbolic it has to be larger in size than ε₂ in both, and no such range is 0.05 eV wide. Within that stretch it comes nearest at 4.24 eV, where ε is 0.55 + 13i across c and −0.92 + 18i along c."]}, "run_times": {"this_property": ["r²SCAN single point with independent-particle optics (6 atoms, 512 k-points, 83 bands, k·p interpolation between the k-points): 68 s on 4 vCPUs (Intel Xeon)."]}}